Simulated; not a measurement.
{"formula": "CsPm(SeO4)2", "space_group": "P-3", "property": "refractive index and optical absorption", "method": {"name": "r²SCAN by independent particles, moved to HSE06's gap, without excitons, local fields, phonons or spin–orbit coupling", "program": "our DFT code", "known_error": "We have no test with 4f electrons held in the core, and in our tests on 54 other crystals with direct gaps over 1.2 eV, it missed the refractive index measured below the gap by 3% on average."}, "notes": ["The 4f electrons of Pm are held in the core, so every transition from or to them is missing, and the real crystal can absorb light below these onsets.", "The onsets share the error of HSE06's gap. In our tests on 19 crystals other than halides to which it gave over 6 eV, HSE06 missed the measured gap, mostly an edge of absorption, by 0.65 eV on average, and was usually too narrow.", "The remaining notes are on the crystal's structure and ground state.", "Pm is calculated as trivalent, with its 4f electrons held in the core, so their moment and levels are left out. Its PAW file is pslibrary's, regenerated with an added f projector that was set by agreement with VASP.", "The gap in r²SCAN is usually too narrow, but the 4f levels that are left out, above all Pr's and Tb's, can really lie inside a wide gap, and make the real one narrower still."], "structure": {"cell": {"a": 5.552, "c": 8.979}, "sites": [["Cs", "1a", 0, 0, 0], ["Pm", "1b", 0, 0, 0.5], ["Se", "2d", "1/3", "2/3", 0.2743], ["O", "2d", "1/3", "2/3", 0.0944], ["O", "6g", 0.0878, 0.3646, 0.3396]], "relaxed_in": "r²SCAN", "starting_structure": "a calculated one from the Alexandria database"}, "values": {"refractive_index_at_long_wavelengths": 1.61, "electronic_permittivity": 2.59, "refractive_index_at_589_nm": 1.63, "refractive_index_at_589_nm_by_polarisation": {"across c": 1.62, "along c": 1.64}, "birefringence_at_long_wavelengths": 0.025, "birefringence_at_589_nm": 0.026, "abbe_number": 54, "onset_of_direct_absorption_at_1_per_μm_eV": 6.65, "onset_above_band_gap_eV": 0.45, "onset_of_direct_absorption_at_10_per_μm_eV": 7.37, "direct_absorption_at_589_nm_per_μm": 0, "efficiency_of_an_ideal_solar_cell_0.5_μm_thick_by_direct_absorption_percent": 0.0}, "ground_state": {"method": "r²SCAN", "program": "our DFT code", "energy_above_hull_meV_per_atom": 0, "magnetic_order_without_4f_moments": "none"}, "notes_on_the_results": {"notes": ["Every transition is moved up by 1.25 eV, which makes the least direct gap 6.20 eV, as in HSE06. That is also its band gap.", "The transition across r²SCAN's least direct gap, at Γ, is weak: its Kane energy 2|p|²/m is 0.02 eV, as a mean over polarisations (0.03 across c and 0.00 along c). That is summed over the 2 transitions within about 0.03 eV of the lowest. The first transition at that point whose mean Kane energy is 1 eV or more lies 1.02 eV higher.", "Direct absorption that is under 1 per μm, but can still matter in a thick piece, begins at the least direct gap of 6.20 eV.", "The polarisations' onsets lie close together: their spread, from where one reaches 1 per μm to where all do, is 0.03 eV.", "Up to 13 eV, the mean ε₂, smoothed by 0.1 eV, has peaks of 3.2 at 8.4 eV, 3.4 at 9.6 eV and 2.5 at 11.6 eV."]}, "run_times": {"this_property": ["Our DFT code, HSE06 single point (12 atoms, 24 k-points): 22 s on 16 vCPUs (Intel Xeon).", "Our DFT code, r²SCAN single point with independent-particle optics (12 atoms, 81 k-points, 102 bands, k·p interpolation between the k-points): 59 s on 4 vCPUs (Intel Xeon).", "Our DFT code, r²SCAN single point with independent-particle optics (12 atoms, 81 k-points, 1 k-point for the optics, 33 empty bands): 20 s on 4 vCPUs (Intel Xeon).", "Together these used 11 vCPU-minutes."]}}